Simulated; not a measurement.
{"formula": "Sr2CoTaO6", "space_group": "Fm-3m", "property": "infrared spectrum", "method": {"name": "r²SCAN+U (U = 2.3 eV on Co), from the harmonic vibrations at Γ and the Born charges", "program": "dft", "known_error": "In our tests of r²SCAN on 200 measured infrared and Raman lines of 41 crystals, half of the frequencies were within 1.6% and nine in ten within 7%, soft ones worst, but no intensity was compared with a measurement."}, "notes": ["By symmetry, the optical modes are A1g + Eg + 2T2g, seen in Raman spectra alone; 4T1u, seen in infrared spectra alone; and T1g + T2u, seen in neither.", "The lines are at their harmonic, transverse frequencies. Stability away from Γ wasn't calculated. Intensities are areas, averaged over directions and for a mole of the formula as it's written. A relative one has the largest as 100, and is null where symmetry forbids the line. Only the main shares of the kinetic energy are given. A line with no motion named may still stretch bonds.", "The values leave out spin–orbit coupling.", "The remaining notes are on the crystal's structure and ground state.", "In a compound of low-spin Fe, Co or Ni without moments, the gap in r²SCAN+U can be too wide as well as too narrow."], "caution": "Some of these results are doubtful; see the notes after them.", "values": {"infrared_active_lines": 4, "strongest_line_cm-1": 600, "its_intensity_km_per_mol": 6156, "total_intensity_km_per_mol": 12033, "highest_polar_longitudinal_frequency_cm-1": 777, "lines": [{"frequency_cm-1": 31, "symmetry": "T1g", "relative_intensity": null, "raman_active": false, "kinetic_energy": "O 100%"}, {"frequency_cm-1": 143, "symmetry": "T2g", "relative_intensity": null, "raman_active": true, "kinetic_energy": "Sr 100%"}, {"frequency_cm-1": 143, "symmetry": "T1u", "relative_intensity": 12, "raman_active": false, "kinetic_energy": "Sr 66%, Ta 17%"}, {"frequency_cm-1": 280, "symmetry": "T1u", "relative_intensity": 46, "raman_active": false, "kinetic_energy": "Ta 46%, O 37%, Co 16%"}, {"frequency_cm-1": 307, "symmetry": "T2u", "relative_intensity": null, "raman_active": false, "kinetic_energy": "O 100%"}, {"frequency_cm-1": 401, "symmetry": "T1u", "relative_intensity": 38, "raman_active": false, "kinetic_energy": "Co 64%, O 36%"}, {"frequency_cm-1": 438, "symmetry": "T2g", "relative_intensity": null, "raman_active": true, "kinetic_energy": "O 100%"}, {"frequency_cm-1": 600, "symmetry": "T1u", "relative_intensity": 100, "raman_active": false, "kinetic_energy": "O 96%", "motion": "stretches Ta–O and Co–O"}, {"frequency_cm-1": 690, "symmetry": "Eg", "relative_intensity": null, "raman_active": true, "kinetic_energy": "O 100%", "motion": "stretches Ta–O and Co–O"}, {"frequency_cm-1": 866, "symmetry": "A1g", "relative_intensity": null, "raman_active": true, "kinetic_energy": "O 100%", "motion": "stretches Ta–O and Co–O"}]}, "structure": {"cell": {"a": 7.773}, "sites": [["Sr", "8c", 0.25, 0.25, 0.25], ["Co", "4a", 0, 0, 0], ["Ta", "4b", 0.5, 0.5, 0.5], ["O", "24e", 0.2464, 0, 0]], "relaxed_in": "r²SCAN+U (U = 2.3 eV on Co)", "starting_structure": "a calculated one from the Open Quantum Materials Database"}, "ground_state": {"method": "r²SCAN+U", "program": "dft", "energy_above_hull_meV_per_atom": 0, "magnetic_order": "none"}, "notes_on_the_results": {"notes": ["The Born charges, as means over directions and each element's atoms, are 2.57 for Sr, 3.22 for Co, 7.56 for Ta and −2.65 for O. A flat surface's strongest phonon polariton, at which the permittivity is −1, lies at 747 cm⁻¹.", "The lowest vibration at Γ, at 31 cm⁻¹, is too near zero to tell whether the crystal would distort."]}, "run_times": {"this_property": ["r²SCAN+U DFPT Γ-point phonons, permittivity and Born charges with their ground state (10 atoms, 5×5×5 k-mesh, 6×6×6 k-mesh for the field's response in a reduced basis): 3.1 min on 16 vCPUs (AMD EPYC)."]}}